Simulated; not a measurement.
{"formula": "Li8NpTe6", "space_group": "R-3", "property": "relaxed structure and formation energy", "method": {"name": "r²SCAN+rVV10", "program": "dft", "known_error": "On compounds of Pa to Cm in our tests, with or without rVV10, it missed over 50 measured formation enthalpies by 0.07 to 0.08 eV per atom and 147 volumes by 2.2% on average."}, "notes": ["A learned potential took the relaxation's first steps, and DFT finished it. No distortion of lower symmetry was looked for, except any that an order of spins or orbitals brings, so the crystal may be unstable against one.", "The values with spin–orbit coupling rest on a further run, with no atom moved and the spins started along c. All the others leave it out. With Pa to Cm we haven't tested the coupling's effect on the formation energy against measurement, and it can differ much between functionals and between programs.", "The hull is built from a list of measured and predicted phases of these elements, in the same method. Most of those were relaxed by a learned potential and then loosely by DFT, which in a few left the potential's cell as it was.", "In our tests the cohesive energies of Th to Cm missed by up to 1 eV per atom.", "A label such as Li1 counts that element's sites, in the structure's order.", "The formation energy is relative to bcc Li, α-Np and trigonal Te.", "Our list of phases has no other structure of this formula, so none was compared.", "A partly filled 5f shell has several states in r²SCAN, and a calculation can end in one that is up to 0.1 eV per atom above the lowest, with another gap and another ranking of the magnetic orders.", "The moments on neptunium are the spins alone, without the orbital moment, which opposes the spin and is usually as large or larger. The real moments on neptunium, and their order, may be quite different, or they may vanish.", "Neptunium has no stable isotope, so this crystal is radioactive.", "Its gap is called direct or indirect in the zone of the magnetic cell, which is twice as large as the crystal's primitive cell and folds its bands.", "With moments on an open 5f shell, the gap in r²SCAN+rVV10 was typically one to two thirds of HSE06's in our tests, both without spin–orbit coupling, which may narrow them.", "With spin–orbit coupling a gap in r²SCAN+rVV10 is usually too narrow, so it needn't be nearer the real one than the gap without.", "r²SCAN+rVV10 can choose the wrong magnetic order, or give one to a crystal that really has none."], "caution": "Some of these results are doubtful; see the notes after them.", "structure": {"cell": {"a": 7.734, "c": 21.604}, "sites": [["Li", "6c", 0, 0, 0.3343], ["Li", "18f", 0.0043, 0.3277, 0.2096], ["Np", "3a", 0, 0, 0], ["Te", "18f", 0.0041, 0.3288, 0.0794]], "relaxed_in": "r²SCAN+rVV10", "before_relaxation": {"source": "a calculated one from the Alexandria database", "space_group": "R-3", "cell": {"a": 7.794, "c": 21.645}, "sites": [["Li", "6c", 0, 0, 0.3346], ["Li", "18f", 0.004, 0.3281, 0.2099], ["Np", "3a", 0, 0, 0], ["Te", "18f", 0.0038, 0.3289, 0.079]]}}, "values": {"formation_energy_eV_per_atom": -1.141, "energy_above_hull_meV_per_atom": 43, "cohesive_energy_eV_per_atom": 3.33, "band_gap_eV": 1.09, "gap_is_direct": false, "least_direct_gap_eV": 1.17, "density_g_per_cm3": 4.71, "volume_Å3_per_atom": 24.87, "magnetic_order": "antiferromagnetic", "kind_of_order_is_decided_in_this_method": true, "net_moment_μB_per_formula_unit": 0.0, "formation_energy_with_spin_orbit_eV_per_atom": -1.133, "band_gap_with_spin_orbit_eV": 0.89, "dimensions_of_bonding": 3, "is_polar": false, "nearest_neighbours_Å": {"Li–Te": 2.75, "Np–Te": 3.06}, "neighbours": {"Li1": "6 Te (3 at 3.09 and 3 at 3.15 Å) [LiTe₆ octahedron, angles 86 to 93°]", "Li2": "4 Te (2 at 2.75, 1 at 2.76 and 1 at 2.81 Å) [LiTe₄ tetrahedron, angles 105 to 112°]", "Np": "6 Te at 3.06 Å [NpTe₆ octahedron]", "Te": "6 Li at 2.75 to 3.15 Å and 1 Np at 3.06 Å"}, "shortest_distances_of_other_pairs_Å": {"Li–Li": 3.17, "Li–Np": 3.75}, "lowest_mixture_of_other_formulas": [{"formula": "Li2Te", "space_group": "Fm-3m", "share_of_atoms": 0.8, "formation_energy_eV_per_atom": -1.178, "structure_is_from": "the Materials Project"}, {"formula": "NpTe2", "space_group": "Immm", "share_of_atoms": 0.2, "formation_energy_eV_per_atom": -1.203, "structure_is_by_analogy": true}], "energy_above_that_mixture_meV_per_atom": 43}, "notes_on_the_results": {"notes": ["Through its 6 Te, Li1 shares edges with 9 Li and 3 Np, and corners with 12 Li (Li–Te–Li 123 to 167°). Through its 4 Te, Li2 shares edges with 5 Li and 1 Np, and corners with 10 Li (Li–Te–Li 105 to 167°) and 2 Np. Through its 6 Te, Np shares edges with 12 Li, and corners with 12 Li.", "Its band edges weren't searched for again with spin–orbit coupling, so its gap with that may be too wide."]}, "run_times": {"relaxation_and_ground_state": ["The learned potential PET-OMat, first guess at the structure, which DFT may not use (15 atoms): 11 s on 4 vCPUs (Intel Xeon).", "r²SCAN+rVV10 single point, 3 runs (15 atoms, spin-polarised): from 46 s (3×3×3 k-mesh, light settings) to 2.2 min (3×3×3 k-mesh) on 4 vCPUs (Intel Xeon), summing to 3.8 min.", "r²SCAN+rVV10 single point, 6 runs (spin-polarised): from 35 s (30 atoms, 16 k-points, light settings) to 2.8 min (30 atoms, 64 k-points) on 16 vCPUs (Intel Xeon), summing to 6.7 min.", "r²SCAN+rVV10 relaxation (15 atoms, 3×3×3 k-mesh, spin-polarised, 5 steps): 76 s on 16 vCPUs (AMD EPYC).", "r²SCAN+rVV10 single point with band energies, 5 runs (30 atoms, spin-polarised): from 2.0 min (8 k-points, bands at 12 k-points) to 6.8 min (64 k-points, bands at 88 k-points) on 16 vCPUs (Intel Xeon), summing to 26 min.", "r²SCAN+rVV10+SOC single point with band energies (30 atoms, 8 k-points, bands at 12 k-points): 25 min on 16 vCPUs (Intel Xeon).", "Together these used 16 vCPU-hours."]}}